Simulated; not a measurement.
{"formula": "Sr2AuZn2", "space_group": "Amm2", "property": "plasma frequency and Fermi velocity", "method": {"name": "r²SCAN", "program": "The DFT code and BoltzTraP2 26.3.1", "known_error": "In our tests on 28 metals, its plasma frequencies missed the measured ones by 13% in the median and were mostly too high, most of all in the magnets Fe and FeSn, at 1.7 and 2.6 times the measured."}, "notes": ["BoltzTraP2 interpolated the bands from 264 irreducible k-points. The sums over the Fermi surface are at 300 K, without spin–orbit coupling. The plasma frequency is Drude's, unscreened. All electrons are taken to have one mean free path λ, which isn't calculated. Correlations that make electrons heavier are left out."], "structure": {"cell": {"a": 4.249, "b": 4.402, "c": 14.283}, "sites": [["Sr", "2a", 0, 0, 0], ["Sr", "2a", 0, 0, 0.2527], ["Au", "2b", 0.5, 0, 0.43], ["Zn", "2b", 0.5, 0, 0.6259], ["Zn", "2b", 0.5, 0, 0.8196]], "relaxed_in": "r²SCAN", "starting_structure": "a calculated one from the Alexandria database"}, "values": {"plasma_frequency_eV": 4.63, "rms_fermi_velocity_1e5_m_per_s": 5.66, "resistivity_times_mean_free_path_1e-16_ohm_m2": 14.4, "lowest_plasma_frequency_eV": 4.46, "highest_plasma_frequency_eV": 4.82, "resistivity_times_mean_free_path_along_best_axis_1e-16_ohm_m2": 14.1, "resistivity_times_mean_free_path_along_worst_axis_1e-16_ohm_m2": 14.7}, "ground_state": {"method": "r²SCAN", "program": "dft", "energy_above_hull_meV_per_atom": 69, "magnetic_order": "none"}, "notes_on_the_results": {"notes": ["The plasma frequency is 4.82 eV along c, 4.60 along b and 4.46 along a, with a root mean square of 4.63. On their own k-mesh, these sums have 0.68 states per eV and atom at the Fermi level.", "The resistivity times λ is 14.1 × 10⁻¹⁶ Ω m² along b, 14.2 along a and 14.7 along c, with a harmonic mean of 14.4.", "The remaining notes are on the crystal's structure and ground state.", "Another structure of this formula, one from Alexandria in space group C2/m, lies 42 meV per atom below the crystal."]}, "run_times": {"this_property": ["r²SCAN single point with band energies, 2 runs (5 atoms, 336 k-points): 13 s (bands at 110 k-points) and 18 s (bands at 264 k-points) on 4 vCPUs (AMD EPYC).", "r²SCAN single point with band energies (5 atoms, 336 k-points, bands at 320 k-points): 12 s on 16 vCPUs (AMD EPYC).", "BoltzTraP2, band interpolation and Boltzmann transport, 2 runs (5 atoms, 6 bands): 10 s (264 irreducible k-points) and 11 s (110 irreducible k-points) on 4 vCPUs (Intel Xeon).", "Together these used 6.7 vCPU-minutes."]}}